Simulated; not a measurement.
{"formula": "Ta2PdS6", "space_group": "C2/m", "property": "electric field gradients and quadrupole couplings", "method": {"name": "r²SCAN+rVV10", "program": "dft", "known_error": "In our tests on 74 crystals, 83 quadrupole couplings of various elements lay typically 10% from the measured ones, and within 25% four times in five, though small ones can be far off."}, "notes": ["The gradients are for atoms at rest. Vzz is the tensor's principal value of largest size. A coupling is the size of eQVzz/h, for the isotope's tabulated quadrupole moment Q (Stone, IAEA, INDC(NDS)-0833, 2021). A site's number counts its element's sites in the structure's order.", "Spin–orbit coupling is left out, which can move the gradients at and beside Ta. In our tests it moved some heavy elements' by next to nothing, and Bi's in Bi₂Se₃ by over half."], "caution": "Some of these results are doubtful; see the notes after them.", "structure": {"cell": {"a": 11.893, "b": 3.279, "c": 9.992, "beta": 115.71}, "sites": [["Pd", "2a", 0, 0, 0], ["Ta", "4i", 0.3151, 0, 0.7059], ["S", "4i", 0.0128, 0, 0.241], ["S", "4i", 0.2172, 0, 0.1277], ["S", "4i", 0.3397, 0, 0.4592]], "relaxed_in": "r²SCAN+rVV10", "starting_structure": "a measured one from the Crystallography Open Database"}, "values": {"sites": {"Pd": {"Vzz_1e21_V_per_m2": null}, "Ta": {"Vzz_1e21_V_per_m2": -15.9, "asymmetry": 0.56, "isotope": "181Ta", "quadrupole_coupling_size_MHz": 1221, "highest_NQR_line_MHz": 253}, "S1": {"Vzz_1e21_V_per_m2": 7.47, "asymmetry": 0.55, "Vzz_axis": "at 24° to its shortest bond (to Pd)", "isotope": "33S", "quadrupole_coupling_size_MHz": 12.5, "highest_NQR_line_MHz": 6.58}, "S2": {"Vzz_1e21_V_per_m2": 5.93, "asymmetry": 0.23, "Vzz_axis": "at 16° to its shortest bond (to Pd)", "isotope": "33S", "quadrupole_coupling_size_MHz": 9.95, "highest_NQR_line_MHz": 5.02}, "S3": {"Vzz_1e21_V_per_m2": 1.78, "asymmetry": 0.59, "Vzz_axis": "at 48° to its shortest bond (to Ta)", "isotope": "33S", "quadrupole_coupling_size_MHz": 2.99, "highest_NQR_line_MHz": 1.58}}}, "ground_state": {"method": "r²SCAN+rVV10", "program": "dft", "energy_above_hull_meV_per_atom": 0, "magnetic_order": "none"}, "notes_on_the_results": {"notes": ["In 10²¹ V/m², Vzz comes out as +1.35 (asymmetry 0.47) at Pd. That isn't given as a value, since it's what is left of large parts that cancel, on which our codes have disagreed.", "By Löwdin's projections, S1's p orbital along the axis of Vzz holds 1.38 electrons, and the two across it 1.53 each on average; S2's p orbital along the axis of Vzz holds 1.42 electrons, and the two across it 1.51 each on average; S3's p orbital along the axis of Vzz holds 1.45 electrons, and the two across it 1.51 each on average. These counts move charge from anions to cations, so they compare only between sites with like neighbours, and to about 0.03 electron. So small an imbalance says little about the gradient.", "At Ta, a coarser mesh of k-points may change the gradient by up to a quarter, or by 0.04 × 10²¹ V/m² where it is small.", "The remaining notes are on the crystal's structure and ground state.", "The ground state's bands, in r²SCAN+rVV10, touch or overlap only slightly, and that functional can close a real gap."]}, "run_times": {"this_property": ["r²SCAN+rVV10 single point with electric field gradients, 2 runs (9 atoms): 16 s (1,200 k-points) and 24 s (2,541 k-points) on 16 vCPUs (AMD EPYC).", "r²SCAN+rVV10 single point (9 atoms, 525 k-points): 7 s on 16 vCPUs (AMD EPYC).", "Together these used 13 vCPU-minutes."]}}